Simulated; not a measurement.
{"what": "Decomposition of NiO in the gas", "formula": "NiO", "about": "The first step by which one uncharged molecule falls into two, in the gas, which competes with atomic layer deposition. Routes of several steps, chains of radicals, reactions between molecules and those on surfaces weren't searched, and any of them can be far faster. The molecule is a precursor, a co-reactant or a possible by-product of a cycle that deposits a conductor, and may never have been made. Formulas show which atoms are joined, and no multiple bonds.", "method": {"program": "The DFT code, in Gaussian basis sets, with all electrons and scalar relativity (X2C), but for the values that are marked as in plane waves.", "search": "The learned potential OrbMol-v2 searched each species' shapes, conformers and spins. It also ranked the breaking of every bond outside a ring, and the usual eliminations, in which an atom or group moves through a ring of up to six to another that then leaves. It sought the saddles of up to six with low products. DFT followed the loss of each ligand from a metal, and what the potential found likeliest of the rest. Retro-ene steps, those that break two bonds of a ring, and most within one alkyl group weren't searched.", "structures": "The lowest few forms of each low spin, and the saddles, were relaxed in PBE0-D3(BJ), which also gave the harmonic vibrations. That used x2c-TZVPPall on C and H, and the energies' basis on other atoms.", "energies": "Single points on those structures, each with a search for lower electronic states, in x2c-TZVPPall (quadruple zeta from K on) with added diffuse functions, and with no counterpoise correction. Open shells are unrestricted, and so is a singlet where that lowers it. Each species has the spin that is lowest in ωB97M-V, which is the main method, and a saddle has the molecule's. ωB97M(2) is a double hybrid, which can fail badly for a partly filled d shell.", "CCSD(T)": "On restricted Hartree–Fock orbitals, in x2c-TZVPPall, plus MP2's change on going to x2c-QZVPPall with added diffuse functions. Hf to Hg instead have cc-pwCVTZ-PP and cc-pwCVQZ-PP, with core potentials. The valence is correlated, with any shells just under it. It isn't extrapolated to a complete basis.", "plane_waves": "Four functionals that are used on metals' surfaces are shown for comparison, and enter no rate. They are PAW single points on the same structures and spins, with 10 Å or more between periodic images, and cutoffs centred on 510 or 570 eV. RPBE has no dispersion, and optB88-vdW is close kin to rev-vdW-DF2, so their agreement shows little.", "thermal_terms": "An ideal gas of rigid rotors with unscaled harmonic vibrations, in one conformer. The entropy of modes under about 100 cm⁻¹ is damped by Grimme's formula. All the methods share these terms, and the spin–orbit shift.", "charges_and_bond_orders": "Intrinsic charges come from the DFT code's own form of intrinsic atomic orbitals, and bond orders are Wiberg–Mayer indices in similar orbitals.", "rates": "A channel with a saddle has transition-state theory's rate, with no tunnelling. One without is a rough ceiling, as no path was calculated: the equilibrium constant, times the rate at which its products would rejoin at every collision of hard spheres 5 Å across. That ceiling and kT/h cap every channel. A barrier to rejoining, a change of spin or the need to line up can make the real rate lower by powers of ten. Each is then slowed to 100 Pa of N2 by Lindemann and Hinshelwood's formula, with strong collisions and harmonic states. They're forward rates alone, and an error of 10 kJ/mol changes one 8-fold at 300 °C. The shared entropies' error can be tenfold too, and isn't in the spread."}, "check_against_measurements": "On 30 measured transition metals' bond enthalpies (nearly all to F, Cl or methyl, and none of them to Zr or Hf), ωB97M-V is off by a mean of 18 kJ/mol (4.8%), and passes the marks that were set beforehand. Those had too few cases like this molecule's fastest channel to check it. Against 5 measured rates of silanes' and aluminium alkyls' eliminations at high pressure, the rates were off by a mean factor of 18.1 in ωB97M-V, 19.8 in PBE0-D3(BJ) and 86.0 in r²SCAN-D4. As free-energy barriers, in ωB97M-V, 8 differences between them of over 0.2 eV (0.68 on average) were 29% off, and 100% had the right sign. So ωB97M-V missed our pass mark (tenfold, with differences under 50% off and 85% right in sign). No transition metal's rate was checked, nor the slowing at low pressure.", "searched": {"starts_of_the_molecule": 26, "channels_ranked_by_the_learned_potential": 1, "saddles_sought": 0, "saddles_that_it_found": 0}, "doubts": ["Some of these results are doubtful; see the notes after them."], "channels": [{"reaction": "NiO → Ni + O", "how": "a ligand leaves the metal", "products_less_the_molecule": {"enthalpy_at_298_K_kJ_per_mol": {"ωB97M-V": 336.9, "PBE0-D3(BJ)": 346.0, "r²SCAN-D4": 414.7, "ωB97M(2)": 437.8, "CCSD(T)": 388.0}, "agreement": "They agree on its sign, and span 101 kJ/mol, or 30% of ωB97M-V's.", "the_same_in_plane_waves": {"rev-vdW-DF2": 473.5, "r²SCAN+rVV10": 416.5, "optB88-vdW": 460.5, "RPBE": 434.9}, "spin–orbit_shift_within_those_kJ_per_mol (only degenerate radicals' and atoms' first-order lowering)": -8.0, "PBE0-D3(BJ)_entropy_at_298_K_and_1_bar_J_per_mol_K": 107}, "ceiling_on_the_forward_rate_at_300_°C": {"log10_per_s_in_100_Pa_of_N2": {"ωB97M-V": -23.4, "PBE0-D3(BJ)": -24.3, "r²SCAN-D4": -30.5, "ωB97M(2)": -32.6, "CCSD(T)": -28.1}, "in_ωB97M-V": {"at_high_pressure": {"log10_per_s": -15.0, "Arrhenius_energy_kJ_per_mol": 338, "log10_of_the_prefactor_per_s": 15.8}, "log10_of_the_share_of_10_Pa_of_this_reactant_that_this_step_alone_would_split_at_equilibrium": -10.5}}}], "these_channels_together": {"conditions": "10 Pa of the vapour in 100 Pa of N2. In ωB97M-V at 300 °C the fastest is NiO → Ni + O, which has only a ceiling. It's for single molecules, with no oligomer counted.", "fastest_of_them_at_300_°C": "the same in every method", "log10_of_the_ceiling_on_the_forward_rate_per_s": {"100 °C": {"ωB97M-V": -39.6, "PBE0-D3(BJ)": -40.9, "r²SCAN-D4": -50.5, "ωB97M(2)": -53.7, "CCSD(T)": -46.8}, "200 °C": {"ωB97M-V": -29.8, "PBE0-D3(BJ)": -30.8, "r²SCAN-D4": -38.4, "ωB97M(2)": -41.0, "CCSD(T)": -35.5}, "300 °C": {"ωB97M-V": -23.4, "PBE0-D3(BJ)": -24.3, "r²SCAN-D4": -30.5, "ωB97M(2)": -32.6, "CCSD(T)": -28.1}, "400 °C": {"ωB97M-V": -19.0, "PBE0-D3(BJ)": -19.7, "r²SCAN-D4": -25.0, "ωB97M(2)": -26.8, "CCSD(T)": -22.9}}, "spread_across_methods_in_powers_of_ten": {"100 °C": 14.1, "200 °C": 11.1, "300 °C": 9.2, "400 °C": 7.8}, "°C_at_which_the_ceiling_on_the_forward_rate_reaches_0.01_per_s": {"ωB97M-V": "over 800", "PBE0-D3(BJ)": "over 800", "r²SCAN-D4": "over 800", "ωB97M(2)": "over 800", "CCSD(T)": "over 800"}, "°C_at_which_NiO → Ni + O_alone_would_split_1%_of_10_Pa_of_its_reactant_at_equilibrium": {"ωB97M-V": "over 800", "PBE0-D3(BJ)": "over 800", "r²SCAN-D4": "over 800", "ωB97M(2)": "over 800", "CCSD(T)": "over 800"}}, "species": [{"species": "NiO", "spin_in_ωB97M-V": "triplet", "spins_relaxed_in_DFT": ["singlet", "triplet", "quintet"], "other_low_spins'_electronic_energies_over_it_kJ_per_mol": {"broken-symmetry singlet": {"ωB97M-V": 42.1, "PBE0-D3(BJ)": 40.7, "r²SCAN-D4": 39.0, "ωB97M(2)": 64.4}}, "in_PBE0-D3(BJ)": {"ligands": [{"ligand": "O", "count": 1, "distances_Å": {"Ni–O": [1.597]}, "summed_bond_order": 1.74, "intrinsic_charge_e": -0.7}], "centre's_charge_e": {"intrinsic": 0.7, "Bader": 0.69}, "dipole_moment_D": 4.8, "highest_filled_level_eV": -6.86, "orbital_gap_eV": 3.76, "zero_point_energy_kJ_per_mol": 5.5, "entropy_at_298_K_J_per_mol_K": 230, "atoms_Å": "Ni 0.000 0.000 0.000; O -0.942 0.857 -0.964"}}, {"species": "Ni", "spin_in_ωB97M-V": "triplet", "spins_relaxed_in_DFT": ["singlet", "triplet"], "other_low_spins'_electronic_energies_over_it_kJ_per_mol": {"broken-symmetry singlet": {"ωB97M-V": 23.7, "PBE0-D3(BJ)": 16.1, "r²SCAN-D4": 34.2, "ωB97M(2)": -5.8}}}, {"species": "O", "spin_in_ωB97M-V": "triplet", "other_low_spins'_electronic_energies_over_it_kJ_per_mol": {"broken-symmetry singlet": {"ωB97M-V": 85.8, "PBE0-D3(BJ)": 72.3, "r²SCAN-D4": 61.5, "ωB97M(2)": 87.5}}}], "relaxed_again_in_plane_waves": {"method": "From the same search, relaxed in rev-vdW-DF2 with the spin held, and with vibrations by finite differences. Its entropy is harmonic, at 1 bar, with softer modes raised to 50 cm⁻¹.", "species": [{"species": "NiO", "in_rev-vdW-DF2": {"spin": "triplet", "entropy_at_298_K_J_per_mol_K": 231, "wavenumbers_cm⁻¹_(imaginary_as_negative)": "868"}}]}, "notes_on_the_results": {"doubts": ["ωB97M-V's energy of NiO → Ni + O is 51 kJ/mol below CCSD(T)'s 397 (both electronic), so the main value is unsure.", "CCSD(T) is unsure for NiO, whose T1 diagnostic is 0.099.", "The DFT code warned of NiO in CCSD(T) (failed full ci check, reference not lowest), so that method's value is less sure.", "The methods disagree on the spin of Ni: the broken-symmetry singlet is lower in ωB97M(2). Every value is for the triplet."]}, "run_times": ["search over shapes, conformers and spins, with the learned potential OrbMol-v2 (2 atoms): 13 s on 4 vCPUs (AMD EPYC).", "rev-vdW-DF2 relaxations and vibrations in plane waves, in the DFT code (2 atoms): 348 s on 8 vCPUs (Intel Xeon).", "single points in four functionals in plane waves, in the DFT code, 4 runs (1 to 2 atoms): 57 to 369 s each on 8 vCPUs (AMD EPYC, Intel Xeon).", "PBE0-D3(BJ) relaxations and vibrations, in the DFT code, 3 runs (1 to 2 atoms): 7 to 530 s each on 4 vCPUs (AMD EPYC, Intel Xeon).", "single points in four functionals, with PBE0's charges and bond orders, in the DFT code, 6 runs (1 to 2 atoms): 4 to 297 s each on 4 vCPUs (AMD EPYC, Intel Xeon).", "survey of the ways to fall apart, with the learned potential OrbMol-v2 (2 atoms): 18 s on 4 vCPUs (Intel Xeon).", "CCSD(T) in a triple-zeta basis, and MP2 in a quadruple-zeta one, in the DFT code, 4 runs (1 to 2 atoms): 3 to 345 s each on 4 vCPUs (AMD EPYC, Intel Xeon)."]}